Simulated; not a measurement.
{"formula": "CsLaCdTe3", "space_group": "Cmcm", "property": "Seebeck coefficient against doping and temperature", "of": {"carriers": "holes"}, "method": {"name": "Boltzmann equation at a constant relaxation time, on HSE06's bands with spin–orbit coupling, as our own script fitted them to its levels and r²SCAN's", "program": "The DFT code and BoltzTraP2 26.3.1", "known_error": "In our only tests with gaps over 1 eV in r²SCAN, on three oxides and TiCoSb, whose gaps reach 2.2 eV, it fell short of all 14 measured coefficients, typically by a third."}, "notes": ["BoltzTraP2 interpolated the bands from 183 k-points that symmetry leaves distinct, and misses further points near the edges by about 2 meV.", "Each mass is that of one parabolic band with as many holes and the same conductivity or Seebeck coefficient.", "The values without an axis are for grains of all orientations side by side.", "While one sign of carrier conducts, the coefficient depends on how the relaxation time changes with energy, and not on its length. The second set of values has scattering in proportion to the density of states, which in doped crystals missed measurements by more, nearly always falling short, and sometimes had the wrong sign.", "Doping only moves the Fermi level in the static crystal's bands, which is crude at 10²¹ per cm³. Phonon drag and polarons are left out, and whether the crystal can be so doped or so heated isn't calculated.", "The remaining notes are on the crystal's structure and ground state.", "The gap in r²SCAN+rVV10 is typically 20 to 30% too narrow, by our tests.", "With spin–orbit coupling a gap in r²SCAN+rVV10 is usually too narrow, so it needn't be nearer the real one than the gap without."], "structure": {"cell": {"a": 4.661, "b": 16.607, "c": 12.196}, "sites": [["Cs", "4c", 0, 0.2535, 0.25], ["La", "4a", 0, 0, 0], ["Cd", "4c", 0, 0.5397, 0.25], ["Te", "4c", 0, 0.9351, 0.25], ["Te", "8f", 0, 0.3706, 0.5549]], "relaxed_in": "r²SCAN+rVV10", "starting_structure": "a measured one from the Crystallography Open Database"}, "values": {"net_doping_per_cm3": [1e+18, 1e+19, 1e+20, 1e+21], "seebeck_coefficient_microvolt_per_K": {"300 K": [456, 266, 124, 36], "600 K": [584, 388, 208, 70], "900 K": [651, 454, 262, 100]}, "seebeck_coefficient_with_scattering_by_density_of_states_microvolt_per_K": {"300 K": [364, 177, 46, 9], "600 K": [484, 288, 116, 22], "900 K": [557, 360, 174, 42]}, "seebeck_coefficient_by_axis_microvolt_per_K": {"a": {"300 K": [449, 259, 114, 41], "600 K": [576, 380, 202, 78], "900 K": [650, 452, 263, 109]}, "b": {"300 K": [462, 273, 133, 35], "600 K": [595, 399, 217, 62], "900 K": [654, 456, 263, 85]}, "c": {"300 K": [473, 287, 149, 23], "600 K": [600, 404, 217, 56], "900 K": [653, 455, 261, 86]}}, "conductivity_over_relaxation_time_1e18_per_ohm_m_s": {"300 K": [0.044, 0.42, 3.4, 20], "600 K": [0.032, 0.31, 2.9, 19], "900 K": [0.025, 0.25, 2.4, 17]}, "conductivity_over_relaxation_time_by_axis_1e18_per_ohm_m_s": {"a": {"300 K": [0.087, 0.83, 6.4, 35], "600 K": [0.059, 0.58, 5.1, 33], "900 K": [0.045, 0.45, 4.2, 31]}, "b": {"300 K": [0.021, 0.2, 1.7, 12], "600 K": [0.016, 0.16, 1.5, 11], "900 K": [0.013, 0.13, 1.3, 9.1]}, "c": {"300 K": [0.023, 0.23, 2.1, 13], "600 K": [0.02, 0.2, 1.9, 12], "900 K": [0.016, 0.16, 1.6, 11]}}, "fermi_level_below_the_valence_band_top_eV": {"300 K": [-0.07, 0.0, 0.08, 0.27], "600 K": [-0.21, -0.09, 0.04, 0.25], "900 K": [-0.39, -0.21, -0.02, 0.23]}, "conductivity_mass_in_electron_masses": {"300 K": [0.64, 0.67, 0.83, 1.4], "600 K": [0.89, 0.9, 0.99, 1.5], "900 K": [1.1, 1.1, 1.2, 1.7]}, "seebeck_mass_in_electron_masses": {"300 K": [0.74, 0.78, 1.0, 1.2], "600 K": [1.0, 1.0, 1.1, 1.2], "900 K": [1.1, 1.1, 1.2, 1.2]}, "highest_power_factor_over_relaxation_time_1e10_W_per_m_K2_s": {"300 K": 5.6, "600 K": 14, "900 K": 21}, "doping_at_that_power_factor_per_cm3": {"300 K": 2e+20, "600 K": 3e+20, "900 K": 4e+20}, "seebeck_coefficient_at_that_power_factor_microvolt_per_K": {"300 K": 98, "600 K": 147, "900 K": 165}, "with_a_coefficient_of_at_least_100_microvolt_per_K": {"highest_power_factor_over_relaxation_time_1e10_W_per_m_K2_s": {"300 K": 5.5}, "doping_at_that_power_factor_per_cm3": {"300 K": 2e+20}, "seebeck_coefficient_at_that_power_factor_microvolt_per_K": {"300 K": 102}}, "gap_of_these_bands_eV": 2.16}, "ground_state": {"method": "r²SCAN+rVV10", "program": "dft", "energy_above_hull_meV_per_atom": 0, "magnetic_order": "none"}, "notes_on_the_results": {"notes": ["The bands are r²SCAN's, corrected by a fit to HSE06's own levels at 48 k-points. Near the edges the fit misses a point that is left out of it by about 19 meV, on average.", "The bands have a gap of 2.16 eV, against a gap of 1.92 eV in r²SCAN with spin–orbit coupling. HSE06 places f bands only roughly, so these results would be unreliable if the narrow f bands of La lay near a band edge, which this calculation doesn't tell.", "Within 0.3 eV of their top, the valence bands have maxima at Γ (one valley), at Γ (one valley, 0.11 eV lower) and at Γ (one valley, 0.27 eV lower). Near the conduction band's bottom the fit misses one of HSE06's own levels by 37 meV.", "The highest power factor is sought among the dopings of 10¹⁷ to 10²¹ per cm³ that give the coefficient the carriers' own sign, and leave the Fermi level within 0.5 eV of the gap. At 300 K its coefficient is under 100 μV/K in size, so the carriers' own conduction of heat would leave a poor thermoelectric."]}, "run_times": {"this_property": ["r²SCAN single point, 2 runs (12 atoms): 14 s (24 k-points) and 25 s (96 k-points) on 4 vCPUs (AMD EPYC).", "r²SCAN single point with band energies (12 atoms, 24 k-points, bands at 48 k-points): 11 s on 16 vCPUs (AMD EPYC).", "r²SCAN single point with band energies (12 atoms, 24 k-points, bands at 8 k-points): 17 s on 4 vCPUs (AMD EPYC).", "r²SCAN+SOC single point with band energies, 6 runs (12 atoms, 24 k-points): from 22 s (bands at 6 k-points) to 96 s (bands at 60 k-points) on 16 vCPUs (Intel Xeon), summing to 5.3 min.", "Gaussian-process model of a hybrid's correction to the bands, 4 runs: 1 to 2 s each on 4 vCPUs (Intel Xeon), summing to 6 s.", "HSE06+SOC single point with band energies, 4 runs (12 atoms, 10 k-points, light settings): from 2.4 min (bands at 9 k-points) to 3.6 min (bands at 12 k-points) on 32 vCPUs (Intel Xeon), summing to 11 min.", "BoltzTraP2, band interpolation and Boltzmann transport (12 atoms, 12 bands, 183 irreducible k-points): 3 s on 4 vCPUs (Intel Xeon).", "BoltzTraP2, band interpolation and search for valleys (12 atoms, 12 bands, 183 irreducible k-points): 2 s on 4 vCPUs (Intel Xeon).", "Together these used 7.5 vCPU-hours."]}}